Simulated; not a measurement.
{"formula": "La2YPt3Ge4", "space_group": "P-4m2", "property": "relaxed structure and formation energy", "method": {"name": "r²SCAN", "program": "our DFT code", "known_error": "On alloys and other crystals with few anions or none in our tests, it missed measured formation enthalpies by 0.05 eV per atom and volumes by 1.5% on average. Its competing phases and elements may have used any of our builds. Put on one zero, their energies agreed within 0.13 meV per atom in nine of ten, but about one magnetic run in fifty ended in another state."}, "notes": ["A learned potential took the relaxation's first steps, and DFT finished it. No distortion of lower symmetry was looked for, except any that an order of spins or orbitals brings, so the crystal may be unstable against one.", "The values with spin–orbit coupling rest on a further run, with no atom moved. All the others leave it out. In our tests on six compounds, our DFT code and VASP differed by 0.01 eV per atom on average in the coupling's effect on the formation energy.", "The hull is built from a list of measured and predicted phases of these elements, in the same method. Most of those were relaxed by a learned potential and then loosely by DFT, which in a few left the potential's cell as it was.", "In our tests the cohesive energies of 22 transition metals missed by 0.4 eV per atom on average, and a compound carries its elements' errors in proportion.", "The states at the Fermi level are averaged over about 0.1 eV.", "A label such as Pt1 counts that element's sites, in the structure's order.", "The formation energy is relative to double hcp La, hcp Y (ferromagnetic in r²SCAN, unlike the real metal; the moments lower that metal by about 40 meV per Y atom), fcc Pt and diamond Ge.", "Our list of phases has no other structure of this formula, so none was compared."], "structure": {"cell": {"a": 4.358, "c": 11.142}, "sites": [["La", "2g", 0, 0.5, 0.2706], ["Y", "1a", 0, 0, 0], ["Pt", "1b", 0.5, 0.5, 0], ["Pt", "2g", 0, 0.5, 0.6119], ["Ge", "1c", 0.5, 0.5, 0.5], ["Ge", "1d", 0, 0, 0.5], ["Ge", "2g", 0, 0.5, 0.8367]], "relaxed_in": "r²SCAN", "before_relaxation": {"source": "a calculated one from the Alexandria database", "space_group": "P-4m2", "cell": {"a": 4.368, "c": 11.25}, "sites": [["La", "2g", 0, 0.5, 0.2697], ["Y", "1a", 0, 0, 0], ["Pt", "1b", 0.5, 0.5, 0], ["Pt", "2g", 0, 0.5, 0.6155], ["Ge", "1c", 0.5, 0.5, 0.5], ["Ge", "1d", 0, 0, 0.5], ["Ge", "2g", 0, 0.5, 0.8382]]}}, "values": {"formation_energy_eV_per_atom": -1.027, "energy_above_hull_meV_per_atom": 110, "cohesive_energy_eV_per_atom": 5.48, "band_gap_eV": 0.0, "states_at_fermi_level_per_eV_per_atom": 0.36, "unenhanced_sommerfeld_coefficient_mJ_per_K2_per_mol_of_atoms": 0.84, "density_g_per_cm3": 9.75, "volume_Å3_per_atom": 21.16, "magnetic_order": "none", "formation_energy_with_spin_orbit_eV_per_atom": -1.016, "band_gap_with_spin_orbit_eV": 0.0, "states_at_fermi_level_with_spin_orbit_per_eV_per_atom": 0.37, "dimensions_of_bonding": 3, "is_polar": false, "nearest_neighbours_Å": {"Pt–Ge": 2.5, "Y–Ge": 2.84, "La–Ge": 3.31}, "neighbours": {"La": "8 Ge (4 at 3.31 and 4 at 3.36 Å), 7 Pt (4 at 3.35, 2 at 3.72 and 1 at 3.80 Å) and 2 Y at 3.72 Å", "Y": "4 Ge at 2.84 Å, 4 Pt at 3.08 Å and 4 La at 3.72 Å", "Pt1": "4 Ge at 2.84 Å, 4 Y at 3.08 Å and 4 La at 3.72 Å", "Pt2": "5 Ge (1 at 2.50 and 4 at 2.51 Å) and 4 La at 3.35 Å", "Ge1 and Ge2": "4 Pt at 2.51 Å, 4 Ge at 3.08 Å and 4 La at 3.36 Å", "Ge3": "3 Pt (1 at 2.50 and 2 at 2.84 Å), 2 Y at 2.84 Å and 4 La at 3.31 Å"}, "shortest_distances_of_other_pairs_Å": {"Pt–Pt": 3.96}, "lowest_mixture_of_other_formulas": [{"formula": "LaPtGe2", "space_group": "Cmcm", "share_of_atoms": 0.4, "formation_energy_eV_per_atom": -1.011, "structure_is_by_analogy": true}, {"formula": "LaPtGe", "space_group": "I4_1md", "share_of_atoms": 0.3, "formation_energy_eV_per_atom": -1.206, "structure_is_from": "the Materials Project"}, {"formula": "YPtGe", "space_group": "Pmmn", "share_of_atoms": 0.3, "formation_energy_eV_per_atom": -1.237, "structure_is_by_analogy": true}], "energy_above_that_mixture_meV_per_atom": 110}, "notes_on_the_results": {"notes": ["No lower state came from starting with parallel spins."]}, "run_times": {"relaxation_and_ground_state": ["The learned potential PET-MAD, first guess at the structure, which DFT may not use (10 atoms): 12 s on 4 vCPUs (AMD EPYC).", "Our DFT code, r²SCAN single point, 5 runs (10 atoms): from 16 s (144 k-points, light settings) to 40 s (384 k-points) on 4 vCPUs (Intel Xeon), summing to 2.3 min.", "Our DFT code, r²SCAN relaxation (10 atoms, 196 k-points, 5 steps): 9 s on 16 vCPUs (AMD EPYC).", "Our DFT code, r²SCAN single point with band energies (10 atoms, 200 k-points, bands at 121 k-points): 16 s on 16 vCPUs (Intel Xeon).", "Our DFT code, r²SCAN single point with density of states (10 atoms, 147 k-points, 1,176-point k-mesh for the density of states): 8 s on 16 vCPUs (AMD EPYC).", "Our DFT code, r²SCAN+SOC single point with density of states (10 atoms, 147 k-points, 1,176-point k-mesh for the density of states): 25 s on 16 vCPUs (AMD EPYC).", "Together these used 25 vCPU-minutes."]}}